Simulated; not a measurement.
{"formula": "Na3Cd2OsO6", "space_group": "C2/m", "property": "Bader charges", "method": {"name": "r²SCAN, with Bader's analysis of the density", "program": "our DFT code", "known_error": "In our tests on over 100 crystals, our DFT code's and VASP's mean charges of an element differed by 0.01 e in the median, and by about 0.3 e at most, in perchlorates, where our DFT code's match a calculation with all the electrons."}, "notes": ["A Bader charge is not an oxidation state: in a salt it's usually smaller, and in an alloy it also counts how the atoms share the space.", "Our own script averages the atoms' charges, and gives any maximum of the density on a bond between two like atoms of a non-metal or metalloid to those atoms.", "The values leave out spin–orbit coupling.", "The remaining notes are on the crystal's structure and ground state.", "With spin–orbit coupling a gap in r²SCAN is usually too narrow, so it needn't be nearer the real one than the gap without.", "The magnetic orders were compared without spin–orbit coupling, which is strong on Os, and can change which is lowest.", "r²SCAN can choose the wrong magnetic order, or give one to a crystal that really has none."], "caution": "The crystal's structure or ground state is in some doubt; see the notes after the results.", "structure": {"cell": {"a": 5.689, "b": 9.801, "c": 5.674, "beta": 110.15}, "sites": [["Na", "2a", 0, 0, 0], ["Na", "4g", 0, 0.3332, 0], ["Cd", "4h", 0, 0.1669, 0.5], ["Os", "2d", 0, 0.5, 0.5], ["O", "4i", 0.2816, 0, 0.7071], ["O", "8j", 0.2161, 0.3551, 0.7157]], "relaxed_in": "r²SCAN", "starting_structure": "a calculated one, made by putting other elements into a structure from the Materials Project or the Crystallography Open Database and relaxing it with the learned potential PET-OMat"}, "values": {"mean_charges_e": {"Na": 0.87, "Cd": 1.24, "Os": 2.3, "O": -1.23}, "mean_basin_volumes_Å3": {"Na": 8.1, "Cd": 14.7, "Os": 10.9, "O": 14.0}}, "ground_state": {"method": "r²SCAN", "program": "our DFT code", "energy_above_hull_meV_per_atom": 0, "magnetic_order": "antiferromagnetic"}, "notes_on_the_results": {"notes": ["The remaining notes are on the crystal's structure and ground state.", "A non-collinear magnetic order, of which none was calculated, is likely to be lower.", "Without a U, the gap in r²SCAN of a compound with moments on an open d shell can be several times too narrow."]}, "run_times": {"this_property": ["Our DFT code, r²SCAN single point with Bader charges (24 atoms, 144 k-points, spin-polarised): 79 s on 16 vCPUs (Intel Xeon)."]}}